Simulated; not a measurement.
{"formula": "Rb2Ti(BO3)2", "space_group": "R-3m", "property": "spin–orbit splittings at the band edges", "method": {"name": "r²SCAN with spin–orbit coupling", "program": "dft", "known_error": "In our tests on 11 semiconductors with no atom heavier than tellurium, r²SCAN's split-off energies were typically 5% under the measured ones (in Carrier and Wei, arXiv:cond-mat/0403409), while its gaps are usually too narrow, and its spin splittings have had only one test against measurement (Sakano et al., arXiv:1205.3005)."}, "notes": ["The bands, and so the gap, were made self-consistent with spin–orbit coupling, with no atom moved.", "The crystal has an inversion, which with time reversal keeps every level twofold, so no band's spins are split.", "The remaining notes are on the crystal's structure and ground state.", "The gap in r²SCAN is typically 20 to 30% too narrow, by our tests."], "values": {"r²SCAN_gap_without_the_coupling_eV": 2.3, "r²SCAN_gap_with_the_coupling_eV": 2.3, "valence_top_at": "Γ", "conduction_bottom_at": "Γ", "valence_spin_splitting_meV": 0, "valence_spin_splitting_coefficient_α_eV_Å": 0, "conduction_spin_splitting_meV": 0, "conduction_spin_splitting_coefficient_α_eV_Å": 0}, "structure": {"cell": {"a": 5.173, "c": 18.343}, "sites": [["Rb", "6c", 0, 0, 0.209], ["Ti", "3a", 0, 0, 0], ["B", "6c", 0, 0, 0.3931], ["O", "18h", 0.1539, 0.8461, 0.6047]], "relaxed_in": "r²SCAN", "starting_structure": "a calculated one from the Alexandria database"}, "ground_state": {"method": "r²SCAN", "program": "dft", "energy_above_hull_meV_per_atom": 24, "magnetic_order": "none"}, "notes_on_the_results": {"notes": ["Without the coupling, neither edge is a threefold level that lies clear of the other bands, so no split-off energy is given."]}, "run_times": {"this_property": ["r²SCAN+SOC single point with band energies (11 atoms, 108 k-points, with a search for the band edges over many further k-points): 10 s on 16 vCPUs (Intel Xeon)."]}}